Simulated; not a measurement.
{"material": "amorphous Ga₂₃Se₇₀Te₇", "family": "selector and phase-change alloys", "design": {"base": "Se", "second": "Ga", "second_percent": 23, "third": "Te", "third_percent": 7, "fourth": null, "fourth_percent": 0}, "nominal_atomic_percent": {"Ga": 23.0, "Se": 70.0, "Te": 7.0}, "method": "One cell of this glass. A learned potential (a NEP) made a melt of about 100 atoms at 1400 K. The DFT code then cooled it on r²SCAN+rVV10's own forces, from 1200 to 300 K at 14 K/ps under 0.3 GPa, at Γ, with large-core PAW datasets, a cutoff of 300 eV, a smearing of 0.15 eV, steps of 10 fs and a loose convergence of the electrons. It then relaxed the atoms and the volume at 0 K, with its usual datasets. One cell's values scatter about the glass's. The load was chosen to bring six trial glasses near their measured densities when a learned potential cooled them. So fast a quench leaves more disorder than a real glass has, and the composition may really crystallise or unmix. The DFT code calculated the cells in r²SCAN+rVV10 at Γ, without spin. A cell counts as relaxed if no force is over 0.15 eV/Å. A learned potential proposes how the ions follow a strain or a field, and directions in which it slides are pinned. That can leave one cell's modulus a fifth too high. The moduli are Voigt's averages, an upper bound. Neighbours are counted within 0.4 Å of the sum of their covalent radii but not across four-membered rings, and their means are over the atoms. The mean bond length averages each kind of bond's median. The formation energy is from the elements' crystals, in the same build and at the same cutoff but on their own k-meshes, with no correction. The electrons' responses are plain r²SCAN's. ε∞ and the Born charges are by perturbation theory, on a shifted 2×2×2 mesh. The spectrum is the DFT code's, of independent electrons on a 2×2×2 mesh, with the empty bands raised by HSE06's shift. Tauc's line is fitted where α is 100,000 to 400,000 per cm. The index is at 1550 nm, from that spectrum alone. The index leaves out the defects' absorption, below the Tauc gap or under 0.25 eV in r²SCAN. From that cut up to the foot of the range of Tauc's fit, or to 0.2 eV above the cut if that is higher, ε₂ is capped by a curve of Tauc's form, (1 − cut/E)², which is scaled to meet the spectrum there, so that ε₂ falls to zero with no step. That shape is a choice. The cut, and the share of ε₂ that the cap keeps, are the whole glass's. A nearly gapless cell's index can be a fifth from the others'. The gap between a cell's HSE06 levels is left out where its gap at Γ in r²SCAN+rVV10 is under 0.25 eV, as such a cell may have a lower state with spin.", "check_against_measurements": "None of these values has been checked against measurements.", "atoms_in_the_cell": {"Ga": 22, "Se": 68, "Te": 7}, "density_g_per_cm3": 4.558, "youngs_modulus_gpa": null, "mean_coordination": 2.722, "mean_bond_length_angstrom": 2.435, "formation_energy_ev_per_atom": -0.277, "refractive_index": 2.744, "tauc_gap_ev": 1.067, "bulk_modulus_gpa": null, "shear_modulus_gpa": null, "hse06_gap_between_levels_at_gamma_ev": null, "failures": ["It gave no response to a field. Its gap in r²SCAN is under 0.25 eV, at Γ or on a 2×2×2 mesh, which is too narrow for a response to a field."], "structure_relaxed_by_dft": {"cubic_cell_side_angstrom": 14.162, "positions_angstrom": {"Ga": [[0.168, 7.947, 2.562], [6.311, 13.934, 9.002], [8.345, 13.16, 6.66], [2.797, 5.274, 7.115], [12.119, 5.313, 10.057], [5.369, 7.789, 8.457], [9.049, 9.387, 0.476], [4.854, 12.045, 2.338], [9.491, 5.455, 13.044], [0.773, 3.979, 9.725], [4.15, 5.452, 10.887], [11.989, 6.672, 0.824], [11.201, 2.485, 1.567], [8.167, 11.651, 9.905], [3.173, 0.991, 3.89], [10.364, 8.175, 4.243], [9.891, 0.957, 9.567], [7.904, 11.148, 3.268], [8.156, 6.287, 6.583], [1.088, 11.006, 13.757], [12.415, 2.186, 11.687], [10.982, 7.737, 7.894]], "Se": [[9.801, 4.667, 10.693], [7.186, 4.872, 13.318], [6.35, 4.763, 6.867], [5.567, 1.934, 1.296], [3.305, 12.962, 7.551], [7.215, 10.255, 11.591], [3.922, 9.035, 12.332], [0.798, 10.161, 3.265], [3.332, 1.131, 1.379], [2.21, 5.916, 9.352], [7.135, 1.166, 7.163], [14.156, 11.674, 1.656], [13.36, 3.01, 2.475], [9.964, 2.552, 11.868], [8.003, 13.952, 10.755], [13.333, 4.437, 7.959], [3.663, 9.445, 8.613], [4.961, 13.555, 4.316], [6.791, 8.685, 0.697], [14.131, 7.506, 0.208], [4.861, 5.907, 2.099], [2.88, 9.33, 6.389], [3.363, 13.004, 0.705], [2.977, 2.924, 6.764], [1.426, 12.665, 12.029], [1.888, 6.469, 3.534], [10.918, 0.528, 0.265], [3.011, 2.202, 11.717], [4.934, 10.939, 11.389], [10.262, 5.499, 7.33], [11.338, 4.47, 0.071], [6.038, 6.777, 10.438], [8.602, 2.591, 8.315], [4.403, 9.925, 3.334], [0.951, 0.207, 4.337], [9.039, 2.858, 2.562], [13.605, 4.352, 11.736], [12.624, 7.563, 9.645], [13.3, 9.816, 12.567], [10.362, 11.254, 9.103], [4.788, 6.497, 6.356], [11.29, 9.276, 6.116], [9.119, 8.239, 9.397], [13.046, 0.623, 13.411], [4.07, 13.817, 9.673], [6.764, 11.778, 7.846], [0.008, 10.984, 8.79], [6.975, 12.023, 1.27], [8.499, 6.682, 4.243], [0.721, 8.467, 6.436], [0.133, 0.882, 2.163], [3.005, 9.75, 0.235], [1.618, 1.792, 9.843], [10.383, 7.693, 13.451], [2.815, 6.104, 12.792], [7.626, 8.495, 7.563], [6.36, 9.906, 4.65], [4.92, 3.202, 10.813], [3.857, 3.163, 4.553], [10.482, 13.228, 7.758], [12.296, 0.988, 9.648], [12.185, 6.834, 3.228], [11.296, 1.736, 5.762], [8.87, 13.163, 4.355], [11.873, 11.045, 14.061], [0.88, 6.16, 5.638], [10.009, 10.047, 2.649], [9.652, 11.15, 13.118]], "Te": [[7.34, 6.269, 1.267], [13.702, 2.378, 6.213], [3.769, 4.504, 0.347], [6.998, 0.946, 3.398], [0.832, 13.159, 7.653], [13.343, 12.077, 10.969], [9.977, 3.817, 4.814]]}}, "notes_on_the_results": {"why_null": "Values of hse06_gap_between_levels_at_gamma_ev that aren't known to be sound are left out. Values of youngs_modulus_gpa, bulk_modulus_gpa and shear_modulus_gpa that aren't known to be sound are left out."}, "run_times": ["melt and quench on a learned NEP in LAMMPS, and an anneal on PET-MAD-S 1.6, of which only 4 hot melts are used here, 6 runs (97 to 103 atoms): 830 to 1,284 s each on 4 vCPUs (AMD EPYC, Intel Xeon).", "r²SCAN+rVV10 dynamics in the DFT code, for one of a quench's four stages, 16 runs (97 to 103 atoms): 204 to 461 s each on one H100.", "r²SCAN+rVV10 relaxation, 4 runs (97 to 103 atoms): 100 to 253 s each on 8 vCPUs (AMD EPYC).", "r²SCAN optical spectrum and HSE06 levels in the DFT code, 4 runs (97 to 103 atoms): 163 to 380 s each on 16 vCPUs (Intel Xeon).", "r²SCAN+rVV10 elastic constants in the DFT code, with the ions' moves proposed by the learned potential PET-MAD-S 1.6, 4 runs (97 to 103 atoms): 163 to 445 s each on 16 vCPUs (AMD EPYC, Intel Xeon).", "r²SCAN response to a field in the DFT code, 2 runs (97 to 103 atoms): 19 to 27 s each on one H100.", "r²SCAN+rVV10 force constants in the DFT code, along moves proposed by the learned potential PET-MAD-S 1.6, 2 runs (97 to 103 atoms): 143 to 216 s each on 16 vCPUs (AMD EPYC, Intel Xeon)."]}